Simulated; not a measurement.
{"formula": "KMnBrCl2", "space_group": "P4/mmm", "property": "effective masses", "method": {"name": "r²SCAN+U+rVV10 without spin–orbit coupling or phonons, as the bare bands' conductivity masses, averaged over each edge's carriers at 300 K", "program": "The DFT code and BoltzTraP2 26.3.1", "known_error": "We have no test on magnets, whose masses depend strongly on the functional and the U."}, "notes": ["A carrier's mass is the harmonic mean over directions.", "The distance to the next band is the least at one k-point, among the states within 0.1 eV of the edge.", "The moments are held in their order, which a real crystal may have lost at 300 K. Another order, even of nearly the same energy, can halve or double a heavy mass.", "These masses can depend strongly on the U, and with the same U two codes differed by a quarter in one of our tests. Real carriers in such a crystal may hop as small polarons, which are left out.", "The remaining notes are on the crystal's structure and ground state.", "In our tests on five chlorides and bromides, the gap in r²SCAN with a U was up to 1.5 eV too narrow.", "r²SCAN+U+rVV10 can choose the wrong magnetic order, or give one to a crystal that really has none."], "values": {"electron_mass_mₑ": 0.73, "electron_masses_by_direction_mₑ": {"in the ab plane": 0.79, "along c": 0.65}, "electron_density_of_states_mass_mₑ": 1.3, "effective_density_of_conduction_states_at_300_K_per_cm3": 3.6e+19, "distance_to_the_next_conduction_band_of_its_spin_eV": 0.22, "hole_mass_mₑ": 1.9, "hole_masses_by_direction_mₑ": {"in the ab plane": 2.8, "along c": 1.1}, "hole_density_of_states_mass_mₑ": 7.4, "effective_density_of_valence_states_at_300_K_per_cm3": 5.1e+20, "distance_to_the_next_valence_band_of_its_spin_eV": 0.0}, "structure": {"cell": {"a": 4.992, "c": 5.357}, "sites": [["K", "1a", 0, 0, 0], ["Mn", "1d", 0.5, 0.5, 0.5], ["Br", "1c", 0.5, 0.5, 0], ["Cl", "2e", 0, 0.5, 0.5]], "relaxed_in": "r²SCAN+U+rVV10 (U = 1.7 eV on Mn)", "starting_structure": "a calculated one from the Alexandria database"}, "ground_state": {"method": "r²SCAN+U+rVV10", "program": "dft", "energy_above_hull_meV_per_atom": 40, "magnetic_order": "antiferromagnetic"}, "notes_on_the_results": {"notes": ["The magnetic cell is twice as large as the crystal's primitive cell. That folds the bands, so the next band can be the same one, brought from another wavevector."]}, "run_times": {"this_property": ["r²SCAN+U+rVV10 single point with band energies, 6 runs (10 atoms, 144 k-points, spin-polarised): from 5 s (bands at 27 k-points) to 64 s (bands at 320 k-points) on 16 vCPUs, summing to 2.7 min.", "r²SCAN+U+rVV10 single point with band energies (10 atoms, 144 k-points, bands at 1 k-point, spin-polarised): 22 s on 4 vCPUs (Intel Xeon).", "BoltzTraP2, band interpolation and Boltzmann transport (10 atoms, 18 bands, 568 irreducible k-points): 16 s on 4 vCPUs (AMD EPYC).", "Together these used 46 vCPU-minutes."]}}